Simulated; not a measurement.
{"formula": "Rb2RhI2Br4", "space_group": "Fmmm", "property": "relaxed structure and formation energy", "method": {"name": "r²SCAN+rVV10", "program": "dft"}, "notes": ["A learned potential took the relaxation's first steps, and DFT finished it. No distortion of lower symmetry was looked for, except any that an order of spins or orbitals brings, so the crystal may be unstable against one.", "The values with spin–orbit coupling rest on a further run, with no atom moved and the spins started along c. All the others leave it out.", "The hull is built from a list of measured and predicted phases of these elements, in the same method. Most of those were relaxed by a learned potential and then loosely by DFT, which in a few left the potential's cell as it was.", "In our tests the cohesive energies of 22 transition metals missed by 0.4 eV per atom on average, and a compound carries its elements' errors in proportion.", "The states at the Fermi level are averaged over about 0.1 eV.", "A label such as Br1 counts that element's sites, in the structure's order.", "The formation energy is relative to bcc Rb, fcc Rh, solid I₂ and solid Br₂.", "Our list of phases has no other structure of this formula, so none was compared.", "Without a U, r²SCAN+rVV10 can turn an insulating oxide or halide with moments into a metal.", "r²SCAN+rVV10 can give a metal moments that are too large, or that the real one lacks, and can choose the wrong order."], "caution": "Some of these results are doubtful; see the notes after them.", "values": {"formation_energy_eV_per_atom": -1.065, "energy_above_hull_meV_per_atom": 57, "cohesive_energy_eV_per_atom": 2.88, "band_gap_eV": 0.0, "states_at_fermi_level_per_eV_per_atom": 0.4, "unenhanced_sommerfeld_coefficient_mJ_per_K2_per_mol_of_atoms": 0.94, "density_g_per_cm3": 4.8, "volume_Å3_per_atom": 32.57, "magnetic_order": "ferromagnetic", "kind_of_order_is_decided_in_this_method": false, "net_moment_μB_per_formula_unit": 0.96, "formation_energy_with_spin_orbit_eV_per_atom": -1.068, "band_gap_with_spin_orbit_eV": 0.0, "states_at_fermi_level_with_spin_orbit_per_eV_per_atom": 0.45, "dimensions_of_bonding": 3, "is_polar": false, "nearest_neighbours_Å": {"Rh–Br": 2.48, "Rh–I": 2.65, "Rb–Br": 3.6}, "neighbours": {"Rb": "8 Br (4 at 3.60 and 4 at 3.77 Å) and 4 I at 3.87 Å [RbBr₈I₄ cuboctahedron]", "Rh": "4 Br (2 at 2.48 and 2 at 2.51 Å) and 2 I at 2.65 Å [RhBr₄I₂ octahedron]", "I": "1 Rh at 2.65 Å and 4 Rb at 3.87 Å", "Br1": "1 Rh at 2.48 Å and 4 Rb at 3.77 Å", "Br2": "1 Rh at 2.51 Å and 4 Rb at 3.60 Å"}, "lowest_mixture_of_other_formulas": [{"formula": "Rb3Rh2Br9", "space_group": "P6_3/mmc", "share_of_atoms": 0.518, "formation_energy_eV_per_atom": -1.204, "structure_is_by_analogy": true}, {"formula": "RbI2Br", "space_group": "Pnma", "share_of_atoms": 0.222, "formation_energy_eV_per_atom": -1.008, "structure_is_by_analogy": true}, {"formula": "RhI3", "space_group": "C2/m", "share_of_atoms": 0.148, "formation_energy_eV_per_atom": -0.356, "structure_is_from": "the Materials Project"}, {"formula": "RbBr", "space_group": "Pm-3m", "share_of_atoms": 0.111, "formation_energy_eV_per_atom": -1.985, "structure_is_from": "the Materials Project"}], "energy_above_that_mixture_meV_per_atom": 57}, "structure": {"cell": {"a": 9.827, "b": 10.438, "c": 11.43}, "sites": [["Rb", "8f", 0.25, 0.25, 0.25], ["Rh", "4a", 0, 0, 0], ["I", "8g", 0.2693, 0, 0], ["Br", "8h", 0, 0.238, 0], ["Br", "8i", 0, 0, 0.2198]], "relaxed_in": "r²SCAN+rVV10", "before_relaxation": {"source": "a calculated one from the Alexandria database", "space_group": "I4/mmm", "cell": {"a": 8.067, "c": 9.775}, "sites": [["Rb", "4d", 0, 0.5, 0.25], ["Rh", "2a", 0, 0, 0], ["I", "4e", 0, 0, 0.2725], ["Br", "8h", 0.2217, 0.2217, 0]]}}, "notes_on_the_results": {"notes": ["The crystal's relaxation began in space group I4/mmm with 9 atoms in the primitive cell, and didn't keep that symmetry.", "The RbBr in the mixture lies 3 meV per atom below its usual form, which is in space group Fm-3m (COD 9009737).", "The magnetic order is undecided, since the lowest states are too close to rank with confidence."], "on_the_method": {"known_error": "On compounds with a large volume per atom in our tests, it missed measured formation enthalpies by 0.06 eV per atom and volumes by 1.7% on average. Its competing phases and elements may have used any of our builds. Put on one zero, their energies agreed within 0.13 meV per atom in nine of ten, but about one magnetic run in fifty ended in another state."}}, "run_times": {"relaxation_and_ground_state": ["The learned potential PET-MAD, first guess at the structure, which DFT may not use (9 atoms): 19 s on 4 vCPUs (AMD EPYC).", "r²SCAN+rVV10 single point, 7 runs: from 12 s (9 atoms, 75 k-points, light settings) to 31 s (18 atoms, 32 k-points, spin-polarised, light settings) on 4 vCPUs (Intel Xeon), summing to 2.2 min.", "r²SCAN+rVV10 single point, 9 runs (spin-polarised): from 7 s (9 atoms, 7×7×7 k-mesh) to 80 s (36 atoms, 96 k-points) on 16 vCPUs, summing to 4.6 min.", "r²SCAN+rVV10 relaxation, 4 runs (spin-polarised): from 31 s (18 atoms, 72 k-points, 2 steps) to 2.5 min (36 atoms, 32 k-points, 9 steps) on 16 vCPUs (Intel Xeon), summing to 4.5 min.", "r²SCAN+rVV10 single point with band energies, 3 runs (9 atoms, 7×7×7 k-mesh, spin-polarised): from 17 s (bands at 30 k-points) to 32 s (bands at 45 k-points) on 16 vCPUs (Intel Xeon), summing to 75 s.", "r²SCAN+rVV10 single point with density of states (9 atoms, 4×4×4 k-mesh, 8×8×8 k-mesh for the density of states, spin-polarised): 13 s on 16 vCPUs (Intel Xeon).", "r²SCAN+rVV10+SOC single point with density of states (9 atoms, 4×4×4 k-mesh, 8×8×8 k-mesh for the density of states): 41 s on 16 vCPUs (Intel Xeon).", "Together these used 3.2 vCPU-hours."]}}